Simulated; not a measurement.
{"formula": "BaRh2BiSb", "space_group": "P2_1/m", "property": "electric field gradients and quadrupole couplings", "method": {"name": "r²SCAN", "program": "dft", "known_error": "In our tests on 74 crystals, 83 quadrupole couplings of various elements lay typically 10% from the measured ones, and within 25% four times in five, though small ones can be far off."}, "notes": ["The gradients are for atoms at rest. Vzz is the tensor's principal value of largest size. A coupling is the size of eQVzz/h, for the isotope's tabulated quadrupole moment Q (Stone, IAEA, INDC(NDS)-0833, 2021, and for Bi arXiv:2503.19488). A site's number counts its element's sites in the structure's order. The gradients are calculated with harder PAW data than usual, which can change the gradients at elements other than Bi by about a tenth.", "Spin–orbit coupling is left out, which can move the gradients at and beside Bi and Sb. In our tests it moved some heavy elements' by next to nothing, and Bi's in Bi₂Se₃ by over half."], "caution": "Some of these results are doubtful; see the notes after them.", "values": {"sites": {"Ba": {"Vzz_1e21_V_per_m2": 2.66, "asymmetry": 0.45, "isotope": "137Ba", "quadrupole_coupling_size_MHz": 15.2, "highest_NQR_line_MHz": 7.83}, "Rh1": {"Vzz_1e21_V_per_m2": -3.18, "asymmetry": 0.12}, "Rh2": {"Vzz_1e21_V_per_m2": 4.05, "asymmetry": 0.43}, "Bi": {"Vzz_1e21_V_per_m2": -41.8, "asymmetry": 0.04, "Vzz_axis": "along c", "isotope": "209Bi", "quadrupole_coupling_size_MHz": 427, "highest_NQR_line_MHz": 71.2}, "Sb": {"Vzz_1e21_V_per_m2": 8.4, "asymmetry": 0.71, "isotope": "121Sb", "quadrupole_coupling_size_MHz": 110, "highest_NQR_line_MHz": 30.6}}}, "structure": {"cell": {"a": 4.81, "b": 4.762, "c": 10.533, "beta": 91.28}, "sites": [["Ba", "2e", 0.2435, 0.25, 0.2423], ["Rh", "2e", 0.2596, 0.25, 0.6349], ["Rh", "2e", 0.796, 0.25, 0.0042], ["Bi", "2e", 0.7522, 0.25, 0.5004], ["Sb", "2e", 0.277, 0.25, 0.8869]], "relaxed_in": "r²SCAN", "starting_structure": "a calculated one from the Open Quantum Materials Database"}, "ground_state": {"method": "r²SCAN", "program": "dft", "energy_above_hull_meV_per_atom": 26, "magnetic_order": "none"}, "notes_on_the_results": {"notes": ["By Löwdin's projections, Bi's p orbital along the axis of Vzz holds 1.19 electrons, and the two across it 1.00 each on average. These counts move charge from anions to cations, so they compare only between sites with like neighbours, and to about 0.03 electron. In our tests an imbalance of under 0.2 electron followed the gradient poorly.", "At Ba, Rh1, Rh2 and Sb, a coarser mesh of k-points may change the gradient by up to a quarter, or by 0.04 × 10²¹ V/m² where it is small."]}, "run_times": {"this_property": ["r²SCAN single point with electric field gradients, 2 runs (10 atoms, 800 eV cutoff): 65 s (756 k-points) and 1.9 min (1,690 k-points) on 16 vCPUs (AMD EPYC).", "r²SCAN single point (10 atoms, 360 k-points): 20 s on 16 vCPUs (AMD EPYC).", "Together these used 53 vCPU-minutes."]}}